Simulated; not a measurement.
{"formula": "Rb2TaNbO6", "space_group": "Fm-3m", "property": "spin–orbit splittings at the band edges", "method": {"name": "r²SCAN with spin–orbit coupling", "program": "dft", "known_error": "In our tests on 11 semiconductors with no atom heavier than tellurium, r²SCAN's split-off energies were typically 5% under the measured ones (in Carrier and Wei, arXiv:cond-mat/0403409), while its gaps are usually too narrow, and its spin splittings have had only one test against measurement (Sakano et al., arXiv:1205.3005)."}, "notes": ["The bands, and so the gap, were made self-consistent with spin–orbit coupling, with no atom moved.", "The crystal has an inversion, which with time reversal keeps every level twofold, so no band's spins are split.", "The remaining notes are on the crystal's structure and ground state.", "The gap in r²SCAN is typically 20 to 30% too narrow, by our tests."], "caution": "Some of these results are doubtful; see the notes after them.", "structure": {"cell": {"a": 8.073}, "sites": [["Rb", "8c", 0.25, 0.25, 0.25], ["Ta", "4a", 0, 0, 0], ["Nb", "4b", 0.5, 0.5, 0.5], ["O", "24e", 0.2497, 0, 0]], "relaxed_in": "r²SCAN", "starting_structure": "a calculated one from the Alexandria database"}, "values": {"r²SCAN_gap_without_the_coupling_eV": 2.14, "r²SCAN_gap_with_the_coupling_eV": 2.06, "valence_top_at": "Γ", "conduction_bottom_at": "Γ", "valence_spin_splitting_meV": 0, "valence_spin_splitting_coefficient_α_eV_Å": 0, "conduction_split_off_energy_eV": 0.24, "conduction_spin_splitting_meV": 0, "conduction_spin_splitting_coefficient_α_eV_Å": 0}, "ground_state": {"method": "r²SCAN", "program": "dft", "energy_above_hull_meV_per_atom": 38, "magnetic_order": "none"}, "notes_on_the_results": {"notes": ["Without the coupling, the valence edge at Γ is a threefold level. With it, the second pair of levels there lies under 1 meV lower than the first, and the third 18 meV lower. The closest fit to one threefold level has a split-off energy of 18 meV. That doesn't count as a value, since without the coupling another level lies 499 meV lower, and the coupling here may be strong enough to mingle the two.", "Without the coupling, the conduction edge at Γ is a threefold level. With it, the edge there is fourfold, counting spins, and a twofold level lies 241 meV higher, which is the split-off energy."]}, "run_times": {"this_property": ["r²SCAN+SOC single point with band energies (10 atoms, 4×4×4 k-mesh, with a search for the band edges over many further k-points): 6 s on 16 vCPUs (Intel Xeon)."]}}